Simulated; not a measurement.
{"formula": "SrLa2Te3", "space_group": "Immm", "property": "optical response and colour of a metal", "method": {"name": "r²SCAN+rVV10", "program": "dft", "known_error": "In our tests on 21 metals, its reflectance near 633 nm missed the measured one by 4 percentage points in the median, but by 19 to 28 in copper, TiN and AuAl₂, and in an earlier test by 38 in VN."}, "notes": ["The spectrum is that of independent particles, without local fields or spin–orbit coupling. The free electrons' damping isn't calculated, but taken as 0.1 eV. The transitions between bands are smeared by 0.1 eV, and their lifetimes, which would smooth peaks and dips, are left out.", "A reflectance is a flat surface's at normal incidence, and the colour is that of its mirror reflection in daylight. They and ε are means over polarisations. The film is free-standing and has that mean ε, and the sunlight is AM1.5G. The sphere is far smaller than the wavelength, and a value for a range is a mean over photon energy. The dip is the lowest clear local minimum from 390 to 750 nm, and its place is only rough.", "r²SCAN+rVV10 misplaces the f levels of La, so the transitions from or to them are unreliable.", "The lowest plasmon is taken as the first energy at which ε₁ rises through zero with an ε₂ under 2, or under 5 if that zero is sharp. The strongest peak of energy loss can lie far higher. Over 8 eV ε₁ often grazes zero, so the plasmon can be many eV wide, and another zero could have counted. Its energy hasn't been tested against measurement."], "caution": "The crystal's structure or ground state is in some doubt; see the notes after the results.", "structure": {"cell": {"a": 4.582, "b": 6.514, "c": 13.874}, "sites": [["Sr", "2a", 0, 0, 0], ["La", "4i", 0, 0, 0.3348], ["Te", "2d", 0.5, 0, 0.5], ["Te", "4j", 0.5, 0, 0.1676]], "relaxed_in": "r²SCAN+rVV10", "starting_structure": "a calculated one from the Alexandria database"}, "values": {"unscreened_plasma_energy_of_free_electrons_eV": 3.89, "least_unscreened_plasma_energy_over_polarisations_eV": 3.22, "polarisation_of_plasmon_and_onset": "along a", "lowest_plasmon_eV": 10.4, "interband_onset_eV": null, "reflectance_percent": {"450 nm": 17, "550 nm": 9, "633 nm": 18, "650 nm": 21}, "permittivity_at_633_nm": {"ε1": 0.89, "ε2": 2.9}, "dip_in_reflectance": {"wavelength_nm": 540, "reflectance_percent": 9}, "interband_ε2": {"0.5 eV": 22, "0.75 eV": 5.9, "1 eV": 2.1, "1.25 eV": 2.1, "1.5 eV": 2.8, "2 eV": 2.5, "3 eV": 1.9, "5 eV": 8.4}, "colour_CIELAB": {"L*": 40, "a*": 17, "b*": -11, "C*": 21}, "sunlight_absorbed_by_an_opaque_piece_percent": 62, "daylight_through_a_10_nm_film_percent": 82, "width_of_hyperbolic_range_eV": 0.0, "absorption_of_a_small_sphere_in_water_um2_per_um3": {"400 to 700 nm": 11, "700 to 1350 nm": 24}, "mean_interband_ε2_from_800_to_2500_nm": 5.6}, "ground_state": {"method": "r²SCAN+rVV10", "program": "dft", "energy_above_hull_meV_per_atom": 33, "magnetic_order": "none"}, "notes_on_the_results": {"notes": ["The free electrons' plasma energy is 3.89 eV (4.2 along a, 4.2 along b and 3.2 along c). The plasmon is given for light polarised along a, where the crystal conducts best. That polarisation's ε₁ first rises through zero at 1.47 eV, but with an ε₂ of 2.8 that is too damped to count as a plasmon. With such a loss a zero counts only if its width is under a fifth of its energy, and this one's width is 0.39 eV. The lowest zero that is sharp, or has little loss, is the plasmon at 10.40 eV.", "Up to 8 eV, the mean ε₂ of the transitions between bands has local peaks of 22 at 0.5 eV, 3.8 at 1.7 eV and 9.2 at 4.7 eV. For light polarised along a, the ε₂ of the transitions between bands is already over 1 at 0.3 eV, the lowest energy that is looked at, so no onset is given. But it falls under 1 higher up. Counting only energies below 5 eV, it stays there longest from 0.83 eV, and that stretch ends at 1.13 eV. A clear window, in which it stays under 1 just above the plasmon, is looked for only where the plasmon lies under 5 eV.", "At 633 nm, depending on the polarisation, it reflects 20% along a, 15% along b and 19% along c, a contrast of 5 points.", "Between 0.5 and 5 eV, a small sphere of it in water absorbs with its most prominent peak at 1.26 eV, where its cross-section for each volume is 48 μm² per μm³ and ε is −3.6 + 2.3i for the polarisation that absorbs most. The sphere's plasmon needs ε₁ near −3.5 and a small ε₂.", "From 6.02 eV to 6.57 eV, ε₁ is negative for one polarisation and positive for another, and that is the widest of several such stretches. But to count as hyperbolic it has to be larger in size than ε₂ in both, and no such range is 0.05 eV wide. Within that stretch it comes nearest at 6.20 eV, where ε is 1.2 + 8.6i along a, −0.86 + 6.9i along b and 0.88 + 7.8i along c.", "The remaining notes are on the crystal's structure and ground state.", "Another structure of this formula, one from OQMD in space group P-3m1, lies 18 meV per atom below the crystal."]}, "run_times": {"this_property": ["r²SCAN+rVV10 single point with independent-particle optics (6 atoms, 320 k-points, 160-point k-mesh for the optics, 127 bands, k·p interpolation between the k-points): 1.7 min on 4 vCPUs (Intel Xeon)."]}}